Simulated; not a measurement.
{"formula": "Nb2CoRh5", "space_group": "Amm2", "property": "Bader charges", "method": {"name": "r²SCAN, with Bader's analysis of the density", "program": "our DFT code", "known_error": "In our tests on over 100 crystals, our DFT code's and VASP's mean charges of an element differed by 0.01 e in the median, and by about 0.3 e at most, in perchlorates, where our DFT code's match a calculation with all the electrons."}, "notes": ["Sites are numbered by element in the order of the structure's list, and are given only where an element's atoms differ by 0.05 e or more.", "A Bader charge is not an oxidation state: in a salt it's usually smaller, and in an alloy it also counts how the atoms share the space.", "Our own script averages the atoms' charges, and gives any maximum of the density on a bond between two like atoms of a non-metal or metalloid to those atoms.", "Electrons between the atoms, as in an electride, count as an atom's unless the density has a maximum there.", "The remaining notes are on the crystal's structure and ground state.", "r²SCAN puts the magnetic metals Cr, Fe and Co too low in energy beside many of their compounds, so one that has been made can seem unstable, most of all where that element is among its competing phases.", "r²SCAN can give a metal moments that are too large, or that the real one lacks, and can choose the wrong order."], "structure": {"cell": {"a": 4.383, "b": 5.485, "c": 9.442}, "sites": [["Nb", "2a", 0, 0, 0], ["Nb", "2b", 0.5, 0, 0.3327], ["Co", "2a", 0, 0, 0.5007], ["Rh", "2b", 0.5, 0, 0.8279], ["Rh", "4d", 0, 0.245, 0.7492], ["Rh", "4e", 0.5, 0.2431, 0.5793]], "relaxed_in": "r²SCAN", "starting_structure": "a calculated one from the Open Quantum Materials Database"}, "values": {"mean_charges_e": {"Nb": 1.44, "Co": 0.03, "Rh": -0.58}, "charges_of_unlike_sites_e": {"Rh1": -0.49, "Rh2": -0.59, "Rh3": -0.61}, "mean_basin_volumes_Å3": {"Nb": 12.1, "Co": 11.7, "Rh": 15.5}}, "ground_state": {"method": "r²SCAN", "program": "our DFT code", "energy_above_hull_meV_per_atom": 11, "magnetic_order": "antiferromagnetic"}, "run_times": {"this_property": ["Our DFT code, r²SCAN single point with Bader charges (16 atoms, 392 k-points, spin-polarised): 83 s on 16 vCPUs (AMD EPYC)."]}}